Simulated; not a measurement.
{"formula": "UAl3", "space_group": "Pm-3m", "property": "relaxed structure and formation energy", "method": {"name": "r²SCAN", "program": "dft", "known_error": "On compounds of Pa to Cm in our tests, with or without rVV10, it missed over 50 measured formation enthalpies by 0.07 to 0.08 eV per atom and 147 volumes by 2.2% on average."}, "notes": ["A learned potential took the relaxation's first steps, and DFT finished it. No distortion of lower symmetry was looked for, except any that an order of spins or orbitals brings, so the crystal may be unstable against one.", "The values with spin–orbit coupling rest on a further run, with no atom moved and the spins started along c. All the others leave it out. With Pa to Cm we haven't tested the coupling's effect on the formation energy, which can differ much between functionals.", "The hull is built from a list of measured and predicted phases of these elements, in the same method. Most of those were relaxed by a learned potential and then loosely by DFT, which in a few left the potential's cell as it was.", "In our tests the cohesive energies of Th to Cm missed by up to 1 eV per atom.", "The states at the Fermi level are averaged over about 0.1 eV.", "The formation energy is relative to α-U and fcc Al.", "A partly filled 5f shell has several states in r²SCAN, and a calculation can end in one that is up to 0.1 eV per atom above the lowest, with another gap and another ranking of the magnetic orders. In our tests, r²SCAN's volumes for metals with moments on uranium ran from 4% too small to 7% too large.", "The moments on uranium are the spins alone, without the orbital moment, which opposes the spin and is usually as large or larger. The real moments on uranium, and their order, may be quite different, and in many such metals they vanish.", "Uranium has no stable isotope, so this crystal is radioactive.", "DFT can miss strong correlation in the 5f bands of uranium, so the real states at the Fermi level may be quite different.", "r²SCAN can give a metal moments that are too large, or that the real one lacks, and can choose the wrong order."], "values": {"formation_energy_eV_per_atom": -0.284, "energy_above_hull_meV_per_atom": 0, "cohesive_energy_eV_per_atom": 4.34, "band_gap_eV": 0.0, "states_at_fermi_level_per_eV_per_atom": 0.5, "unenhanced_sommerfeld_coefficient_mJ_per_K2_per_mol_of_atoms": 1.17, "density_g_per_cm3": 6.72, "volume_Å3_per_atom": 19.71, "magnetic_order": "antiferromagnetic", "kind_of_order_is_decided_in_this_method": true, "net_moment_μB_per_formula_unit": 0.0, "formation_energy_with_spin_orbit_eV_per_atom": -0.289, "band_gap_with_spin_orbit_eV": 0.0, "states_at_fermi_level_with_spin_orbit_per_eV_per_atom": 0.58, "dimensions_of_bonding": 3, "is_polar": false, "nearest_neighbours_Å": {"U–Al": 3.03}, "neighbours": {"U": "12 Al at 3.03 Å [cuboctahedron]", "Al": "4 U at 3.03 Å and 8 Al at 3.03 Å [cuboctahedron]"}, "lowest_mixture_of_other_formulas": [{"formula": "UAl4", "space_group": "Imma", "share_of_atoms": 0.625, "formation_energy_eV_per_atom": -0.225, "structure_is_from": "the Materials Project"}, {"formula": "UAl2", "space_group": "P6_3/mmc", "share_of_atoms": 0.375, "formation_energy_eV_per_atom": -0.279, "structure_is_from": "the Materials Project"}], "energy_above_that_mixture_meV_per_atom": -38}, "measured": ["The measured enthalpy of formation is −0.273 ± 0.024 eV per atom, at 293 K, by solution calorimetry, taken here to be of the form with space group Pm-3m (Ivanov et al., The Soviet Journal of Atomic Energy, 1958).", "Measurements find no magnetic order (quoted by Kolomiets et al., arXiv:1502.04948, 2015).", "The measured Sommerfeld coefficient is 43 mJ/K² per mole of formula units (quoted by Fujimori et al., arXiv:1709.06235, 2017).", "A measured enthalpy of formation is usually for about 298 K, and from the elements in their standard states. It includes zero-point motion and the heat that the compound and its elements take up from 0 K, which a calculated formation energy leaves out.", "Measured: Sommerfeld coefficient 10.4 mJ/(K²·mol of atoms) (compacted powder, fit over 1.3 to 13 K, adiabatic calorimetry).", "Measured: Sommerfeld coefficient 10.8 mJ/(K² mol of atoms).", "Measured: band gap 0 eV (a metal, no gap).", "Measured: density 6.8 g/cm³ (AuCu3 type, X-ray density).", "Measured: density 6.8 g/cm³ (theoretical density).", "Measured: formation enthalpy -108 kJ/mol (L12, 298 K).", "Measured: formation enthalpy -27.3 kcal/mol (298 K).", "Measured: volume 19.23 Å³/atom (diffraction)."], "structure": {"cell": {"a": 4.288}, "sites": [["U", "1a", 0, 0, 0], ["Al", "3c", 0, 0.5, 0.5]], "relaxed_in": "r²SCAN", "before_relaxation": {"source": "a calculated one from the Materials Project", "space_group": "Pm-3m", "cell": {"a": 4.28}, "sites": [["U", "1a", 0, 0, 0], ["Al", "3c", 0, 0.5, 0.5]]}}, "notes_on_the_results": {"notes": ["Another structure of this formula, one built by analogy in space group R-3m, lies 10 meV per atom above the crystal.", "The relaxed crystal is itself among the listed phases, one from the Materials Project, and the Materials Project or the COD lists a sample in its space group."]}, "run_times": {"relaxation_and_ground_state": ["r²SCAN single point, 9 runs: from 3 s (4 atoms, 9×9×9 k-mesh, light settings) to 31 s (8 atoms, 432 k-points, spin-polarised, light settings) on 4 vCPUs, summing to 2.0 min.", "r²SCAN relaxation (4 atoms, 500 k-points, spin-polarised, 5 steps): 29 s on 4 vCPUs (Intel Xeon).", "r²SCAN relaxation (4 atoms, 2,916 k-points, spin-polarised, 4 steps): 19 s on 16 vCPUs (Intel Xeon).", "r²SCAN single point with band energies (8 atoms, 8×8×8 k-mesh, bands at 68 k-points, spin-polarised): 11 s on 16 vCPUs (Intel Xeon).", "r²SCAN single point with density of states (8 atoms, 5×5×5 k-mesh, 10×10×10 k-mesh for the density of states, spin-polarised): 17 s on 4 vCPUs (Intel Xeon).", "r²SCAN+SOC single point with density of states (8 atoms, 5×5×5 k-mesh, 10×10×10 k-mesh for the density of states): 27 s on 16 vCPUs (AMD EPYC).", "Together these used 26 vCPU-minutes."]}}